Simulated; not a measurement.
{"formula": "In2TiO3", "space_group": "Pnma", "property": "spin–orbit splittings at the band edges", "method": {"name": "r²SCAN with spin–orbit coupling", "program": "dft", "known_error": "In our tests on 11 semiconductors with no atom heavier than tellurium, r²SCAN's split-off energies were typically 5% under the measured ones (in Carrier and Wei, arXiv:cond-mat/0403409), while its gaps are usually too narrow, and its spin splittings have had only one test against measurement (Sakano et al., arXiv:1205.3005)."}, "notes": ["The bands, and so the gap, were made self-consistent with spin–orbit coupling, with no atom moved.", "The crystal has an inversion, which with time reversal keeps every level twofold, so no band's spins are split.", "Coordinates of k are in the reciprocal axes of the conventional cell.", "The remaining notes are on the crystal's structure and ground state.", "In our tests on oxides, the gap in r²SCAN with a U missed measured ones by 0.5 eV on average, and was about as often too wide as too narrow."], "caution": "The crystal's structure or ground state is in some doubt; see the notes after the results.", "structure": {"cell": {"a": 12.194, "b": 3.67, "c": 9.59}, "sites": [["In", "4c", 0.1005, 0.25, 0.1274], ["In", "4c", 0.1526, 0.25, 0.7513], ["Ti", "4c", 0.4021, 0.25, 0.9507], ["O", "4c", 0.0489, 0.25, 0.4404], ["O", "4c", 0.3011, 0.25, 0.0852], ["O", "4c", 0.334, 0.25, 0.778]], "relaxed_in": "r²SCAN+U (U = 1.4 eV on Ti)", "starting_structure": "a guess, made by putting other elements into another crystal's structure, and relaxing or resizing it with learned potentials"}, "values": {"r²SCAN_gap_without_the_coupling_eV": 1.32, "r²SCAN_gap_with_the_coupling_eV": 1.31, "valence_top_at": "near k = (0, 0.31, 0.25)", "conduction_bottom_at": "near k = (0, 0.4, 0)", "valence_spin_splitting_meV": 0, "valence_spin_splitting_coefficient_α_eV_Å": 0, "conduction_spin_splitting_meV": 0, "conduction_spin_splitting_coefficient_α_eV_Å": 0}, "ground_state": {"method": "r²SCAN+U", "program": "dft", "energy_above_hull_meV_per_atom": 119, "magnetic_order": "none"}, "notes_on_the_results": {"notes": ["Without the coupling, neither edge is a threefold level that lies clear of the other bands, so no split-off energy is given.", "The remaining notes are on the crystal's structure and ground state.", "The crystal's relaxation moved far from the starting structure."]}, "run_times": {"this_property": ["r²SCAN single point, 2 runs (24 atoms): 11 s (20 k-points) and 25 s (80 k-points) on 4 vCPUs (AMD EPYC).", "r²SCAN single point with band energies, 2 runs (24 atoms, 20 k-points): 9 s (bands at 27 k-points) and 15 s (bands at 68 k-points) on 16 vCPUs (AMD EPYC).", "r²SCAN single point with band energies (24 atoms, 20 k-points, bands at 15 k-points): 20 s on 4 vCPUs (AMD EPYC).", "r²SCAN+SOC single point with band energies (24 atoms, 20 k-points, with a search for the band edges over many further k-points): 24 s on 16 vCPUs (AMD EPYC).", "Together these used 17 vCPU-minutes."]}}